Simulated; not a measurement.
{"formula": "MoFePt2", "space_group": "I4/mmm", "property": "orbital make-up of the electronic states", "method": {"name": "r²SCAN, with Löwdin's projections of the states", "program": "our DFT code", "known_error": "In our tests on 61 crystals, our DFT code and VASP agreed within 0.05 eV on a centre and 1 point on a share nine times in ten, but another choice of orbitals often changes a share by 10 to 60% of itself, and typically moves a centre by 0.1 eV, or by 0.3 for an early metal's d and 0.7 for a metal's p."}, "notes": ["Our DFT code projects the states on free atoms' orbitals, made orthogonal by Löwdin's method, and our own script averages over energy, so counts and shares are approximate.", "A shell's centre is the mean energy of the middle 80% of its filled states, over all its element's atoms, and its marks are the means around their 10% and 90% points. Its count includes its share of the bonds, so a formally empty shell has one too.", "Energies are from the Fermi level, and states are counted down to −12 eV, or −17 for Mo 4d. A shell may have gaps between its marks, so its centre is a mean and needn't be a level. Weight in a distant band can pull a mark far out, and the centre too.", "Densities of states are of both spins, and are converged to about 5%, except beside narrow peaks and in dips. Those at the Fermi level are averaged over about 0.1 eV, so beside a steep edge they take in its tail.", "The rest of the states lies in shells that aren't named, such as most elements' outer s, or in no orbital, as between the atoms. Most metals' empty p shells aren't projected on, so their neighbours' counts and shares take in part of that weight.", "These states are calculated without spin–orbit coupling, which would split Pt 5d.", "The remaining notes are on the crystal's structure and ground state.", "r²SCAN puts the magnetic metals Cr, Fe and Co too low in energy beside many of their compounds, so one that has been made can seem unstable, most of all where that element is among its competing phases.", "r²SCAN can give a metal moments that are too large, or that the real one lacks, and can choose the wrong order."], "structure": {"cell": {"a": 3.838, "c": 7.889}, "sites": [["Mo", "2a", 0, 0, 0], ["Fe", "2b", 0, 0, 0.5], ["Pt", "4d", 0, 0.5, 0.25]], "relaxed_in": "r²SCAN", "starting_structure": "a calculated one from the Alexandria database"}, "values": {"filled_shells": {"Mo 4d": {"electrons_per_atom": 5.3, "centre_eV": -3.21, "lower_mark_eV": -6.5, "upper_mark_eV": -0.6}, "Fe 3d": {"electrons_per_atom": 6.5, "centre_eV": -3.48, "lower_mark_eV": -5.7, "upper_mark_eV": -1.1}, "Pt 5d": {"electrons_per_atom": 8.9, "centre_eV": -4.48, "lower_mark_eV": -6.6, "upper_mark_eV": -2.0}}, "states_at_the_fermi_level_per_eV_per_atom": 0.56, "mean_states_per_eV_per_atom_in_ranges_from_the_fermi_level": {"−1.5 to 0 eV": 0.6, "−0.3 to 0 eV": 0.46, "0 to 0.3 eV": 0.78, "0 to 1.5 eV": 1.12}, "shares_at_the_fermi_level_percent": {"Mo 4d": 39, "Pt 5d": 28, "Fe 3d": 26, "the rest": 8}, "states_at_the_fermi_level_per_eV_per_atom_of_its_element": {"Mo 4d": 0.86, "Fe 3d": 0.58, "Pt 5d": 0.31}}, "ground_state": {"method": "r²SCAN", "program": "our DFT code", "energy_above_hull_meV_per_atom": 79, "magnetic_order": "ferrimagnetic"}, "notes_on_the_results": {"notes": ["Within 1.5 eV of the Fermi level the density of states, per eV and atom and averaged over about 0.1 eV, is highest (1.44) at +0.85 eV. Within 1.5 eV of the Fermi level it is lowest (0.44) at −0.25 eV."]}, "run_times": {"this_property": ["Our DFT code, r²SCAN single point with density of states (4 atoms, 10×10×10 k-mesh, 19×19×19 k-mesh for the density of states, spin-polarised): 24 s on 16 vCPUs (Intel Xeon)."]}}